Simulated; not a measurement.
{"formula": "Fe(H2PO4)2·2H2O", "space_group": "P2_1/c", "property": "lattice thermal conductivity", "of": {"temperature_K": 600}, "method": {"name": "the phonons' Boltzmann equation with three-phonon, four-phonon and isotope scattering but none by spins, and wave-like tunnelling between branches, on forces from r²SCAN+U+rVV10", "program": "The DFT code, phono3py 4.13 and FourPhonon 1.3, with our own scripts for the force constants", "known_error": "In our tests near 300 K, some in PBEsol, crystals that were too anharmonic for this method or had imaginary modes came out at 0.3 to 4 times the measured value."}, "notes": ["The crystal is taken as perfectly ordered, and any mixing of its elements on one kind of site, as in a solid solution, would usually lower the conductivity, and greatly if their masses differ widely.", "The forces are those of the antiferromagnetic state that was calculated, at 0 K. Heat that the spins carry is left out, and so is their scattering of phonons. That scattering would lower the lattice's part, above all where the spins are disordered. In our test at 300 K, MnF₂, MnO and MnTe, and NiO and Fe₂O₃ with a U, came out at 0.7 to 1.4 times their measured conductivities, but Cr₂O₃ at 3.4 times.", "An element's sites are numbered in the order in which the structure lists them.", "Wavevectors q are in the reciprocal axes of the conventional cell.", "The remaining notes are on the crystal's structure and ground state.", "In our tests on oxides, the gap in r²SCAN with a U missed measured ones by 0.5 eV on average, and was about as often too wide as too narrow.", "r²SCAN+U+rVV10 can choose the wrong magnetic order, or give one to a crystal that really has none."], "caution": "Some of these results are doubtful; see the notes after them.", "structure": {"cell": {"a": 5.267, "b": 9.972, "c": 8.634, "beta": 124.17}, "sites": [["Fe", "2a", 0, 0, 0], ["H", "4e", 0.1207, 0.2226, 0.5043], ["H", "4e", 0.3978, 0.5757, 0.3321], ["H", "4e", 0.4067, 0.047, 0.7247], ["H", "4e", 0.4529, 0.61, 0.0988], ["P", "4e", 0.0938, 0.7157, 0.8419], ["O", "4e", 0.0248, 0.17, 0.8544], ["O", "4e", 0.1338, 0.6333, 0.369], ["O", "4e", 0.1386, 0.1675, 0.6092], ["O", "4e", 0.4063, 0.6422, 0.9761], ["O", "4e", 0.4799, 0.0357, 0.2114]], "relaxed_in": "r²SCAN+U+rVV10 (U = 2.5 eV on Fe)", "starting_structure": "a calculated one from the Materials Project"}, "values": {"conductivity_W_per_m_K": null}, "ground_state": {"method": "r²SCAN+U+rVV10", "program": "dft", "energy_above_hull_meV_per_atom": 0, "magnetic_order": "antiferromagnetic"}, "notes_on_the_results": {"notes": ["The conductivity isn't settled, since the calculation gives its phonons a mean width of 26.6% of their frequencies, counting none as over 100%, which is too wide for the method, whose limit is 8%. That width may be the method's error, since the crystal has stiff bonds, with phonons up to 3415 cm⁻¹, and where such bonds swing, as in a molecular ion, this method can overstate four-phonon scattering. Without four-phonon scattering, whose calculated rates are unsure once they are so high, the mean width would be 5.0%. The fitted force constants give no imaginary phonon.", "Much of the heat would pass by tunnelling between modes, which this method overestimates in a crystal of weakly bound layers, chains or molecules. The solution itself came to 1.74 W/(m K), as a mean over directions. That and the figures below may be far off, and count as no values. In our tests, crystals that were too anharmonic mostly came out at 0.4 to 0.9 times their measured conductivities, but CuI at 4 times. The force constants were fitted to the forces in 70 randomly displaced supercells, with Born charges found by perturbation theory with PBEsol+U, on the crystal as relaxed in that, with a U of 3.5 eV on Fe.", "By direction, the solution came to 1.52 W/(m K) along a, 1.66 along b and 2.33 along c, and its principal values are 1.23, 1.66 and 2.34. The lowest lies 3° from the normal to b and c. The lowest isn't settled, since much of it is tunnelling between modes, which this method overestimates across weakly bound layers or chains.", "The heat capacity is 3.28 MJ/(m³ K). In displacements as large as classical thermal motion's, the cubic forces are 23% of the harmonic ones. The strongest bonds set that figure, which says little of a loosely held atom. Over all the modes, most of which carry little heat, the phonons' widths are on average 26.6% of their frequencies, and would be 5.0% without four-phonon scattering. Four-phonon collisions make 54% of the scattering of those that carry the heat.", "Half of the heat is carried by phonons below 65 cm⁻¹, and nine tenths below 385, in a spectrum that reaches 3415 and whose widest gap runs from 1681 to 2720. Half is carried by free paths of over 1.2 nm, in modes that hold 0.96% of the heat capacity. Half is carried by phonons that are faster than 2.4 km/s, and half by those that live longer than 0.54 ps. These medians follow whichever modes still carry the heat, so more scattering can raise them.", "By frequency, in steps of 100 cm⁻¹ from zero, the shares of the heat are 60, 14, 11, 6, 3 and 2%, with 5% above 600. By branch, counted from the lowest at each wavevector, the first 6 carry 23, 20, 9, 4, 1 and 1%, and the other 120 together 42%.", "These are the 8 modes with the largest shares of the heat on this mesh of 105 wavevectors, each with its number of equivalent wavevectors, its frequency, speed and lifetime, and their joint share: branch 3 at q = (1/7, 0, −1/5), ×2, 57 cm⁻¹, 5.7 km/s, 1.4 ps, 5.5%; branch 2 at q = (1/7, 0, 0), ×2, 34 cm⁻¹, 2.8 km/s, 3.6 ps, 3.6%; branch 1 at q = (1/7, 0, 0), ×2, 31 cm⁻¹, 2.7 km/s, 3.7 ps, 3.4%; branch 2 at q = (1/7, 0, −1/5), ×2, 31 cm⁻¹, 3.3 km/s, 2.5 ps, 3.2%; branch 1 at q = (0, 1/3, 0), ×2, 34 cm⁻¹, 2.7 km/s, 2.6 ps, 3.0%; branch 4 at q = (0, 1/3, 0), ×2, 67 cm⁻¹, 5.0 km/s, 0.71 ps, 2.9%; branch 1 at q = (1/7, 0, −1/5), ×2, 29 cm⁻¹, 2.8 km/s, 3.0 ps, 2.8%; branch 2 at q = (0, 0, 1/5), ×2, 34 cm⁻¹, 3.4 km/s, 2.1 ps, 2.7%. The modes nearest Γ also stand for the longer waves that the mesh misses, so their shares, and those of the lowest frequencies, depend on the mesh. The four-phonon rates are sampled at random, so the lifetime and share of a mode that is scattered mostly that way can be far off.", "It would be 35% higher without four-phonon scattering, the same with one isotope of each element, and the same by relaxation times, which treat every collision as resisting the flow. Tunnelling between modes gives 83% of it, or 1.4 W/(m K), which is left out of the shares of the heat above. Our own correction for the longest sound waves, which phono3py's mesh samples poorly, gives 3% of the conductivity. In grains of 100 nm, whose walls scatter every phonon, it is 1.73 W/(m K), or 99% as much. That includes 1.4 W/(m K) of tunnelling, which was calculated again with the walls' scattering added to the modes' widths. Of the heat in those grains, tunnelling aside, half is carried below 67 cm⁻¹ and nine tenths below 396, and the lowest three branches carry 51%. Tunnelling isn't calculated again for the mean values without four-phonon scattering and with one isotope of each element, but is held at 1.4 W/(m K).", "By the fitted force constants, the lowest optical mode at Γ is 69 cm⁻¹, with 74% of its kinetic energy on O (31% on O4 and 23% on O3) and 24% on P; and the lowest mode of the waves that double the cell, at q = (0, 1/2, 0), is 47 cm⁻¹, moving the atoms mostly along a, with 62% of its kinetic energy on O (18% on O4 and 15% on O1), 22% on P and 14% on Fe. A mode can be low because its atoms are heavy, so these shares needn't show which atom is held most loosely.", "At 600 K its phonons are strongly damped. Heat then also shifts their frequencies, which is left out, and can change the value by a third or more. The widths and the four-phonon share may be too high, and the conductivity too low, since the crystal has stiff bonds, with phonons up to 3415 cm⁻¹, and where such bonds swing, as in a molecular ion, this method can overstate four-phonon scattering. Hydrogen's zero-point motion is large, and its effect on the force constants is left out. In our test, r²SCAN gave LiH 1.5 times its measured conductivity, and NaH 3 times a pressed pellet's.", "A separate calculation of its harmonic spectrum, by frozen waves, found no imaginary mode at its own wavevectors."]}, "run_times": {"this_property": ["Drawing of randomly displaced supercells: 6 s on 4 vCPUs (AMD EPYC).", "r²SCAN+U+rVV10 single point, 74 runs (spin-polarised): from 31 s (126 atoms, 3 k-points) to 2.6 min (210 atoms, 4 k-points) on 16 vCPUs, summing to 84 min.", "PBEsol+U single point, 2 runs (42 atoms, 36 k-points, spin-polarised): 13 s each on 16 vCPUs (AMD EPYC).", "PBEsol+U search for the lowest filling of the orbitals (42 atoms, 8 k-points, spin-polarised, light settings): 26 s on 4 vCPUs (AMD EPYC).", "PBEsol+U relaxation, 2 runs (42 atoms, spin-polarised): 37 s (108 k-points, 2 steps) and 44 s (36 k-points, 12 steps) on 16 vCPUs (AMD EPYC).", "PBEsol+U single point with band energies, 2 runs (42 atoms, 108 k-points, spin-polarised): 34 s (bands at 37 k-points) and 46 s (bands at 108 k-points) on 16 vCPUs (AMD EPYC).", "PBEsol+U DFPT permittivity and Born charges with their ground state (42 atoms, 36 k-points, further k-points of its own for the field's response, spin-polarised): 3.9 min on 16 vCPUs (AMD EPYC).", "phono3py and FourPhonon, phonon Boltzmann transport with three-phonon scattering and randomly sampled four-phonon processes, after a fit of force constants to given forces (42 atoms, 105 three-phonon q-points): 17 min on 16 vCPUs (AMD EPYC).", "Together these used 29 vCPU-hours."]}}